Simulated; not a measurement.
{"material": "Im-3m Cr(111) on P6₃/mmc Er(0001)", "family": "joints between two conductors", "design": {"substrate": "Er", "film": "Cr", "fit": 1}, "method": "One abrupt interface between two stoichiometric slabs in vacuum, at 0 K, with the film strained to the substrate. Indices are on the axes of each space group's standard setting. Each crystal was relaxed beforehand in r²SCAN+rVV10 in VASP. The learned potential PET-MAD ranked its faces and endings, and with D3 chose the arrangement, and but for magnetic metals and some other magnets set the film's thinning and inner displacements and each slab's far face, which DFT holds as they are. r²SCAN+rVV10 in our DFT code (PAW, 480 eV, dipole correction) relaxed up to 6 Å on each side of the interface, and the same atoms of each slab alone, for up to three pairs of endings. The values are those of the pair with the highest work of separation less the cost of its two cuts, which is the potential's less what the bare slabs gain in DFT.", "check_against_measurements": {"summary": "The works were compared with published values for 30 pairs. The 6 pairs of solid elements, whose values rest on estimated surface energies, were 0.27 J/m² off (root mean square), but the 24 of a metal on a carbide, nitride or boride, mostly measured as liquid drops and then raised by 28% (the median by which the solid metals' calculated surface energies exceed their liquids' measured surface tensions), were 1.3 J/m² too high on average, and their differences hardly beat predicting none (1.15 against 1.26 J/m²). The work functions of 41 faces, nearly all of elements, were 0.31 eV off, and 0.11 eV too low on average. Works between other compounds, and the distance, are unchecked. About a fifth of the library was added after this comparison: most of its magnets, ordered alloys and semimetals, every crystal of over 24 atoms, and those with Pr, Nd or a noble gas.", "properties": {"work of separation": {"bar": "missed, with an error in a change of 1.18 J/m², against a bar of 0.45 and 1.44 for predicting no change", "least_change_taken_as_resolved": "1.45 J/m²"}, "contact potential": {"bar": "missed, with an error in a change of 0.41 eV, against a bar of 0.30 and 0.82 for predicting no change", "least_change_taken_as_resolved": "0.45 eV"}}}, "known_limit": "Where our DFT code holds a lanthanide's 4f shell in the core, it uses pslibrary's PAW files with an added f projector. That projector was set by agreement with VASP, so a repeat in VASP isn't wholly independent.", "warnings": ["r²SCAN makes chromium's moments several times too large, and its real order is a spin-density wave, so these values needn't be real chromium's.", "The 4f electrons of Er are held in the core, as for a trivalent atom, by pslibrary's PAW files with an added f projector that was set by agreement with VASP.", "Chromium's calculated lattice constant is 2.3% over the measured one, so the strains aren't real chromium's.", "Nothing tests how far the two crystals would react in time, or whether this interface could be grown. Other faces, endings or oxygen contents can give very different values."], "substrate": {"formula": "Er", "space_group": "P6_3/mmc", "lattice_lengths_A": [3.568, 3.568, 5.516], "face": "(0001)", "cells_in_the_ending": 1, "outer_planes_before_relaxing": "Er, Er at 2.8 Å", "bare_work_function_eV": 3.39}, "film": {"formula": "Cr", "space_group": "Im-3m", "lattice_lengths_A": [2.951, 2.951, 2.951], "face": "(111)", "cells_in_the_ending": 1, "outer_planes_before_relaxing": "Cr, Cr at 0.9 Å, Cr at 1.7 Å, Cr at 2.6 Å", "space_group_note": "The group is that without the spins. The cell was relaxed in a magnetic order of lower symmetry.", "note": "The lattice lengths are the unstrained crystal's, and the bare levels the strained film's.", "bare_work_function_eV": 3.72}, "fit": "3 cells of Cr(111) on 4 of Er(0001), with [11-2] along [11-20], in 44.1 Å² and 62 atoms; the film is strained by −1.3% and −1.3% in the plane and +1.4% along its normal", "values": {"work_of_separation_J_per_m2": 3.65, "shortest_distance_across_A": 2.58, "contact_potential_eV": 0.33}, "standard_errors": {}, "definitions": {"work_of_separation_J_per_m2": "The energy to part the interface into two relaxed slabs, with the film still strained.", "shortest_distance_across_A": "The shortest distance between an atom of the substrate and one of the film.", "contact_potential_eV": "The film's work function less the substrate's, on the bare faces that join."}, "search": ["the learned potential PET-MAD, with D3's dispersion, relaxed 32 placings, and has a work of separation of 3.25 J/m² for this one", "Er ends, before relaxing and in one cell of its face, in Er, Er at 2.8 Å", "Cr ends, before relaxing and in one cell of its face, in Cr, Cr at 0.9 Å, Cr at 1.7 Å, Cr at 2.6 Å", "the potential has no spin, and was given Y in place of Er and V in place of Cr", "in the search, magnetic Cr kept its bulk's structure throughout"], "other_endings": [], "bonding": "shortest distance across 2.58 Å (Cr–Er, the film's atom first); contacts within 1.17 times their covalent radii and 0.7 Å of both atoms' shortest: Cr–Er 43.1 per nm² at 2.58–3.25 Å", "magnetism": ["bulk Cr is antiferromagnetic, with 2.7 µB on Cr, which came lowest from 3 collinear starts in VASP's r²SCAN before it was relaxed, by 293 meV for each magnetic atom; longer and non-collinear orders weren't tried, and the real crystal's may differ", "in our DFT code's spheres, which differ from VASP's, its magnetic atoms nearest the interface have 2.2 to 2.7 µB on Cr, against 2.9 to 3.2 µB on Cr at the bare face; inside the slab they have 2.4 µB on Cr", "Cr's cells are counted as magnetic ones, and its slab's moments needn't cancel", "with spins started as in the bulk, the joined cell has 11.1 µB, and its parts −0.8"], "moments_of_the_structures_atoms_bohr_magnetons": [0.19, 0.28, 0.33, 0.2, 0.05, 0.19, 0.28, 0.33, 0.36, 0.05, 0.19, 0.28, 0.32, 0.2, -0.06, 0.18, 0.28, 0.33, 0.2, 0.05, -3.16, 3.02, -2.42, 2.58, -2.41, 2.46, -2.39, 2.4, -2.41, 2.38, -2.4, 2.57, -2.25, 2.7, -3.17, 3.02, -2.42, 2.57, -2.41, 2.46, -2.4, 2.4, -2.41, 2.43, -2.4, 2.57, -2.69, 2.7, -3.17, 3.02, -2.42, 2.57, -2.41, 2.46, -2.4, 2.4, -2.41, 2.43, -2.4, 2.56, -2.69, 2.71], "structure": {"cell_A": [[7.137, 0.0, 0.0], [-3.568, 6.181, 0.0], [0.0, 0.0, 38.4]], "symbols": "Er Er Er Er Er Er Er Er Er Er Er Er Er Er Er Er Er Er Er Er Cr Cr Cr Cr Cr Cr Cr Cr Cr Cr Cr Cr Cr Cr Cr Cr Cr Cr Cr Cr Cr Cr Cr Cr Cr Cr Cr Cr Cr Cr Cr Cr Cr Cr Cr Cr Cr Cr Cr Cr Cr Cr", "substrate_atoms": 20, "positions_from_the_learned_potential_A": [[1.78, 1.02, 6.85], [0.0, 2.06, 9.63], [1.78, 1.03, 12.52], [0.07, 2.0, 15.37], [2.36, 1.04, 18.43], [0.0, 4.11, 6.85], [-1.78, 5.15, 9.63], [0.0, 4.12, 12.52], [-1.78, 5.15, 15.42], [-0.27, 3.64, 18.44], [5.35, 1.02, 6.85], [3.57, 2.06, 9.63], [5.35, 1.03, 12.52], [3.6, 2.16, 15.36], [5.36, 1.05, 18.09], [3.57, 4.11, 6.85], [1.78, 5.15, 9.63], [3.57, 4.12, 12.52], [1.69, 5.14, 15.37], [3.29, 4.61, 18.44], [5.37, 1.05, 31.55], [0.61, 1.05, 30.68], [2.99, 5.17, 29.82], [5.37, 1.05, 28.96], [0.61, 1.05, 28.09], [2.99, 5.17, 27.23], [5.37, 1.05, 26.36], [0.61, 1.05, 25.5], [2.99, 5.17, 24.64], [5.37, 1.05, 23.77], [0.61, 1.05, 22.91], [2.99, 5.17, 22.05], [5.37, 1.05, 21.18], [0.61, 1.05, 20.32], [1.8, 3.11, 31.55], [4.18, 3.11, 30.68], [2.99, 1.05, 29.82], [1.8, 3.11, 28.96], [4.18, 3.11, 28.09], [2.99, 1.05, 27.23], [1.8, 3.11, 26.36], [4.18, 3.11, 25.5], [2.99, 1.05, 24.64], [1.8, 3.11, 23.77], [4.18, 3.11, 22.91], [2.99, 1.05, 22.05], [1.8, 3.11, 21.18], [4.18, 3.11, 20.32], [-1.77, 5.17, 31.55], [0.61, 5.17, 30.68], [-0.58, 3.11, 29.82], [-1.77, 5.17, 28.96], [0.61, 5.17, 28.09], [-0.58, 3.11, 27.23], [-1.77, 5.17, 26.36], [0.61, 5.17, 25.5], [-0.58, 3.11, 24.64], [-1.77, 5.17, 23.77], [0.61, 5.17, 22.91], [-0.58, 3.11, 22.05], [-1.77, 5.17, 21.18], [0.61, 5.17, 20.32]], "relaxed_positions_A": [[1.78, 1.02, 6.85], [0.0, 2.06, 9.63], [1.78, 1.03, 12.52], [0.07, 2.01, 15.35], [2.32, 1.06, 18.4], [0.0, 4.11, 6.85], [-1.78, 5.15, 9.63], [0.0, 4.12, 12.52], [-1.78, 5.15, 15.35], [-0.23, 3.66, 18.4], [5.35, 1.02, 6.85], [3.57, 2.06, 9.63], [5.35, 1.03, 12.52], [3.59, 2.16, 15.35], [5.36, 1.04, 17.99], [3.57, 4.11, 6.85], [1.78, 5.15, 9.63], [3.57, 4.12, 12.52], [1.7, 5.12, 15.35], [3.29, 4.57, 18.4], [5.36, 1.04, 31.23], [0.61, 1.04, 30.37], [2.98, 5.16, 29.5], [5.36, 1.04, 28.64], [0.61, 1.04, 27.78], [2.98, 5.16, 26.91], [5.36, 1.04, 26.05], [0.6, 1.04, 25.2], [2.99, 5.16, 24.34], [5.36, 1.04, 23.49], [0.6, 1.04, 22.64], [3.01, 5.12, 21.76], [5.36, 1.04, 20.94], [0.43, 1.04, 20.14], [1.79, 3.1, 31.23], [4.17, 3.1, 30.37], [2.98, 1.04, 29.5], [1.79, 3.1, 28.64], [4.17, 3.1, 27.78], [2.98, 1.04, 26.91], [1.79, 3.1, 26.05], [4.17, 3.1, 25.2], [2.98, 1.04, 24.34], [1.79, 3.1, 23.48], [4.18, 3.1, 22.64], [2.94, 1.04, 21.76], [1.79, 3.1, 20.84], [4.26, 2.95, 20.14], [-1.77, 5.16, 31.23], [0.61, 5.16, 30.37], [-0.58, 3.1, 29.5], [-1.77, 5.16, 28.64], [0.61, 5.16, 27.78], [-0.58, 3.1, 26.91], [-1.77, 5.16, 26.05], [0.61, 5.16, 25.2], [-0.58, 3.11, 24.34], [-1.77, 5.16, 23.48], [0.61, 5.17, 22.64], [-0.56, 3.14, 21.76], [-1.77, 5.16, 20.83], [0.7, 5.32, 20.14]], "largest_force_eV_per_A": 0.078}, "run_times": ["structure search with the learned potential PET-MAD and D3 (62 atoms): 80 s on 16 vCPUs (Intel Xeon).", "r²SCAN+rVV10 relaxation of a slab in our DFT code, 2 runs (62 atoms): 4,847 to 5,576 s each on 16 vCPUs (AMD EPYC).", "r²SCAN+rVV10 relaxation of a slab in our DFT code, 3 runs (20 to 62 atoms): 79 to 1,317 s each on 16 vCPUs (AMD EPYC).", "r²SCAN+rVV10 single point of a slab in our DFT code (62 atoms): 1,017 s on 60 vCPUs (AMD EPYC).", "r²SCAN+rVV10 single point of a slab in our DFT code, 2 runs (20 to 42 atoms): 46 to 114 s each on 16 vCPUs (AMD EPYC)."]}